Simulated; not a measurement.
{"formula": "AgCrHfS4", "space_group": "Cm", "property": "orbital make-up of the electronic states", "method": {"name": "r²SCAN, with Löwdin's projections of the states", "program": "our DFT code", "known_error": "In our tests on 61 crystals, our DFT code and VASP agreed within 0.05 eV on a centre and 1 point on a share nine times in ten, but another choice of orbitals often changes a share by 10 to 60% of itself, and typically moves a centre by 0.1 eV, or by 0.3 for an early metal's d and 0.7 for a metal's p."}, "notes": ["Our DFT code projects the states on free atoms' orbitals, made orthogonal by Löwdin's method, and our own script averages over energy, so counts and shares are approximate.", "A shell's centre is the mean energy of the middle 80% of its filled states, over all its element's atoms, and its marks are the means around their 10% and 90% points. Its count includes its share of the bonds, so a formally empty shell has one too.", "The shares of the highest filled and the lowest empty state are means over any states that are degenerate with them. Those within 0.3 eV can differ, since a flatter band nearby can outweigh that state.", "The rest of the states lies in shells that aren't named, such as most elements' outer s, or in no orbital, as between the atoms. Most metals' empty p shells aren't projected on, so their neighbours' counts and shares take in part of that weight.", "These states are calculated without spin–orbit coupling, which would split Hf 5d.", "The remaining notes are on the crystal's structure and ground state.", "r²SCAN can choose the wrong magnetic order, or give one to a crystal that really has none."], "caution": "The crystal's structure or ground state is in some doubt; see the notes after the results.", "structure": {"cell": {"a": 14.418, "b": 3.602, "c": 6.129, "beta": 116.98}, "sites": [["Ag", "2a", 0, 0, 0], ["Cr", "2a", 0.2532, 0, 0.2894], ["Hf", "2a", 0.7467, 0, 0.767], ["S", "2a", 0.135, 0, 0.4822], ["S", "2a", 0.358, 0, 0.0694], ["S", "2a", 0.6464, 0, 0.0186], ["S", "2a", 0.8591, 0, 0.5501]], "relaxed_in": "r²SCAN", "starting_structure": "a calculated one from the Materials Project"}, "values": {"filled_shells": {"Ag 4d": {"electrons_per_atom": 9.8, "centre_eV": -3.32, "lower_mark_eV": -4.6, "upper_mark_eV": -1.6}, "Cr 3d": {"electrons_per_atom": 4.7, "centre_eV": -2.3, "lower_mark_eV": -5.3, "upper_mark_eV": -0.8}, "Hf 5d": {"electrons_per_atom": 2.6, "centre_eV": null, "lower_mark_eV": null, "upper_mark_eV": -1.6}, "S 3p": {"electrons_per_atom": 4.7, "centre_eV": -3.05, "lower_mark_eV": -5.0, "upper_mark_eV": -0.9}}, "shares_within_0.3_eV_of_the_valence_band_top_percent": {"S 3p": 71, "Ag 4d": 16, "Cr 3d": 7, "Hf 5d": 3, "the rest": 3}, "shares_within_0.3_eV_of_the_conduction_band_bottom_percent": {"Hf 5d": 38, "Cr 3d": 32, "S 3p": 16, "Ag 4d": 1, "the rest": 13}, "shares_of_the_highest_filled_state_percent": {"S 3p": 72, "Ag 4d": 21, "Hf 5d": 3, "Cr 3d": 1, "the rest": 3}, "shares_of_the_lowest_empty_state_percent": {"Hf 5d": 57, "Cr 3d": 14, "S 3p": 13, "Ag 4d": 1, "the rest": 14}}, "ground_state": {"method": "r²SCAN", "program": "our DFT code", "energy_above_hull_meV_per_atom": 27, "magnetic_order": "antiferromagnetic"}, "notes_on_the_results": {"notes": ["Part of Hf 5d lies far down, among the s bands, which pull its lower mark down to −12.3 eV, and can pull its centre too, which comes out at −4.37 eV, so neither is given as a value.", "Energies are from the valence-band top, and states are counted down to −12 eV, or −17 for Cr 3d, Hf 5d and S 3p. A shell may have gaps between its marks, so its centre is a mean and needn't be a level. Weight in a distant band can pull a mark far out, and the centre too.", "The remaining notes are on the crystal's structure and ground state.", "Another structure of this formula, one from the Materials Project in space group Imma, lies 23 meV per atom below the crystal.", "Without a U, the gap in r²SCAN of a compound with moments on an open d shell can be several times too narrow."]}, "run_times": {"this_property": ["Our DFT code, r²SCAN single point with density of states (14 atoms, 7×7×7 k-mesh, 16×16×16 k-mesh for the density of states, spin-polarised): 5.4 min on 16 vCPUs (AMD EPYC)."]}}